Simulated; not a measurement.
{"formula": "Mn3Fe", "space_group": "Immm", "property": "plasma frequency and Fermi velocity", "method": {"name": "r²SCAN", "program": "The DFT code and BoltzTraP2 26.3.1", "known_error": "In our tests on 28 metals, its plasma frequencies missed the measured ones by 13% in the median and were mostly too high, most of all in the magnets Fe and FeSn, at 1.7 and 2.6 times the measured."}, "notes": ["BoltzTraP2 interpolated the bands from 336 irreducible k-points. The sums over the Fermi surface are at 300 K, without spin–orbit coupling. The plasma frequency is Drude's, unscreened. All electrons are taken to have one mean free path λ, which isn't calculated. Correlations that make electrons heavier are left out.", "These are the figures of the magnetic order that is given, and can change much with that order.", "The remaining notes are on the crystal's structure and ground state.", "r²SCAN puts the magnetic metals Cr, Fe and Co too low in energy beside many of their compounds, so one that has been made can seem unstable, most of all where that element is among its competing phases.", "r²SCAN can give a metal moments that are too large, or that the real one lacks, and can choose the wrong order.", "r²SCAN's large moments on Mn made several metals' volumes over 5% too large in our tests."], "caution": "The crystal's structure or ground state is in some doubt; see the notes after the results.", "structure": {"cell": {"a": 3.236, "b": 3.94, "c": 7.895}, "sites": [["Mn", "2a", 0, 0, 0], ["Mn", "4j", 0.5, 0, 0.2517], ["Fe", "2c", 0.5, 0.5, 0]], "relaxed_in": "r²SCAN", "starting_structure": "a calculated one from the Alexandria database"}, "values": {"plasma_frequency_eV": 2.91, "rms_fermi_velocity_1e5_m_per_s": 2.31, "resistivity_times_mean_free_path_1e-16_ohm_m2": 15.2, "lowest_plasma_frequency_eV": 2.5, "highest_plasma_frequency_eV": 3.57, "resistivity_times_mean_free_path_along_best_axis_1e-16_ohm_m2": 10.7, "resistivity_times_mean_free_path_along_worst_axis_1e-16_ohm_m2": 20.4}, "ground_state": {"method": "r²SCAN", "program": "dft", "energy_above_hull_meV_per_atom": 47, "magnetic_order": "antiferromagnetic"}, "notes_on_the_results": {"notes": ["The plasma frequency is 3.57 eV along a, 2.52 along b and 2.50 along c, with a root mean square of 2.91. On their own k-mesh, these sums have 0.76 states per eV and atom at the Fermi level.", "The resistivity times λ is 10.7 × 10⁻¹⁶ Ω m² along a, 18.1 along b and 20.4 along c, with a harmonic mean of 15.2.", "The remaining notes are on the crystal's structure and ground state.", "The crystal's relaxation moved far from the starting structure.", "The crystal's relaxation began in space group Imm2 with 4 atoms in the primitive cell, and ended within 0.03 Å of the higher symmetry of space group Immm."]}, "run_times": {"this_property": ["r²SCAN single point with band energies, 3 runs (8 atoms, 1,944 k-points, spin-polarised): from 26 s (bands at 336 k-points) to 30 s (bands at 132 k-points) on 16 vCPUs (AMD EPYC), summing to 82 s.", "BoltzTraP2, band interpolation and Boltzmann transport, 2 runs (8 atoms, 16 bands): 7 s (132 irreducible k-points) and 7 s (336 irreducible k-points) on 4 vCPUs.", "Together these used 23 vCPU-minutes."]}}